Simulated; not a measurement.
{"formula": "ErGa", "space_group": "Cmcm", "property": "surface energy and work function", "of": {"face": "(0 1 0)", "termination": "Er, with Ga at 0.68 Å beneath it as cut"}, "method": {"name": "r²SCAN on a slab", "program": "our DFT code", "known_error": "In our r²SCAN tests on four faces of Fe and Ni, work functions were 0.25 to 1.0 eV too low, and Fe's mean surface energy matched measurement; other magnets' are untested."}, "notes": ["The slab was started in the crystal's magnetic order, and no other was tried at the face.", "The surface stress is rough: in our test on one face of a metal, it went from 0.8 to 1.9 N/m with the mesh and the thickness.", "The cut breaks 23.3 Er–Er (3.77 Å) and 11.7 Er–Ga (3.05 Å) bonds per nm², for the two new faces together.", "The slab is bare and stoichiometric. A learned potential (PET-OMat) chose its cut and starting positions, from which r²SCAN relaxed it. A reconstruction may have been missed, and no other thickness was tried.", "The remaining notes are on the crystal's structure and ground state.", "Er is calculated as trivalent, with its 4f electrons held in the core, so their moment and levels are left out. Its PAW file is pslibrary's, regenerated with an added f projector that was set by agreement with VASP."], "caution": "The crystal's structure or ground state is in some doubt; see the notes after the results.", "values": {"surface_energy_J_per_m2": 0.92, "work_function_eV": 3.03, "tensile_surface_stress_averaged_over_directions_N_per_m": 1.0, "outer_atoms_move_out_from_slab_middle_A": {"Er": -0.12}}, "structure": {"cell": {"a": 4.267, "b": 10.689, "c": 4.019}, "sites": [["Er", "4c", 0, 0.139, 0.25], ["Ga", "4c", 0, 0.4243, 0.25]], "relaxed_in": "r²SCAN", "starting_structure": "a calculated one from the Materials Project", "slab": {"atoms": 12, "thickness_A": 16.0, "surface_cell": {"a": 4.02, "b": 4.27, "gamma": 90.0}}}, "ground_state": {"method": "r²SCAN", "program": "our DFT code", "energy_above_hull_meV_per_atom": 0, "magnetic_order_without_4f_moments": "ferromagnetic"}, "notes_on_the_results": {"notes": ["The remaining notes are on the crystal's structure and ground state.", "DFT often gives a metal weak moments, outside its 4f shells, that the real one lacks, so this one's may not be real. In the real crystal, ordered 4f spins can induce such weak moments, and set their order."]}, "run_times": {"this_property": ["The learned potential PET-OMat, first guess at the structure, which DFT may not use (4 atoms): 9 s on 4 vCPUs (AMD EPYC).", "The learned potential PET-OMat, screening and relaxations of candidate slabs, 3 runs (at most 96 atoms): from 18 s (1 face) to 64 s (12 faces) on 16 vCPUs (AMD EPYC), summing to 1.7 min.", "Our DFT code, r²SCAN relaxation in a fixed cell, 4 runs (12 atoms, spin-polarised, cell with vacuum, 4 steps): from 31 s (81 k-points) to 88 s (63 k-points) on 16 vCPUs (Intel Xeon), summing to 3.9 min.", "Our DFT code, r²SCAN single point, 6 runs (spin-polarised): from 39 s (4 atoms, 2,366 k-points) to 2.5 min (12 atoms, 169 k-points, cell with vacuum) on 16 vCPUs (Intel Xeon), summing to 8.5 min.", "Together these used 3.8 vCPU-hours.", "These runs were for 3 cuts of its faces together."]}}